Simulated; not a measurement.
{"step": "Mo(C6H6)2* → Mo(C6H6)* + C6H6*", "covered_by": "Si*, 26 in the cell, or 15.7 a nm²", "abbreviations": {"C6H6": "benzene, C6H6"}, "face": "tetragonal MoSi₂(112)", "about": "Part of a network of reactions for the thermal atomic layer deposition of MoSi2 on itself. The slab was cut from the crystal at rev-vdW-DF2's lattice (a = 3.215, c = 7.867 Å), and is 8.3 Å thick, with its lowest 57% of atoms held and Si outermost. In rev-vdW-DF2 it had the lowest surface energy of 19 endings of 9 low-index faces that aren't polar, each in its smallest cell, at chemical potentials midway between those of the film's equilibria with its two neighbouring solids. In rev-vdW-DF2's tests of this slab with Cl, CO and an adatom, a finer k-mesh than the energies' moved an energy of adsorption by up to 0.02 eV (1.8%), a wider cell (where the site was the same) by 0.03 eV (2.3%), and more held layers by 0.09 eV (7.4%), where the percentages are of those energies' mean size. Its outer atoms shift off their symmetric places, in patterns that lie within 0.02 eV a cell of one another. The film is taken to be this form of the crystal, though it may grow in another, or be amorphous.", "method": "Plane-wave PAW DFT in our DFT code. rev-vdW-DF2 made the structures and vibrations, from starts that learned potentials proposed, and r²SCAN+rVV10, optB88-vdW and RPBE are single points on those structures. optB88-vdW is close kin to rev-vdW-DF2, so their agreement shows little. RPBE has no dispersion, so it binds large fragments too weakly, to the slab and to each other. A star marks what is adsorbed. Energies are electronic, with no zero-point energy unless they say so. PET-MAD ran with D3 dispersion. The slab is Mo32Si80, with its lowest 64 atoms held, in a cell of 1.65 nm² by 30 Å, with a dipole correction. Its k-mesh is 2×2 shifted for structures and 2×2 shifted for energies, which are extrapolated from a Gaussian smearing of 0.2 eV. Each energy had a search for lower electronic states. rev-vdW-DF2's also tested for a magnet, and the other methods have spin only where it found one. In a bond or a structure the slab's atoms are marked (s) and the layer's (l), and z is from the slab's highest atom under the layer alone. Atoms count as bonded within 1.22 times the sum of their covalent radii plus 0.1 Å, and hollows of different stacking aren't told apart. Wavenumbers are with the slab held still, so by the reduced mass the stretch of a bond to one of its atoms is too low, by up to about half where that atom is much the lighter. The layer is held still too, so the stretch of a heavy atom's bond to one of its light atoms can be several times too low. The layer serves as the surface. Its atoms stay near their places in the lowest arrangement found in which all touch the slab, and none of the slab's moves by over about 1.8 Å. Each energy is taken against that layer alone. Whatever the equation names is added to the whole layer. Whether such a layer would form, or last at a process's temperature, isn't tested here. Each reactant and product is at its lowest found, in a cell of its own with the whole layer. But Mo(C6H6)2* was sought by landing the free molecule, so a lower form may lie behind a barrier. A path may pass through such a form, and the values still count from the given one.", "the_layer_alone_in_rev-vdW-DF2": {"copies_by_their_bonds": {"Si to 1 Si": 10, "Si to 1 Mo and 2 Si": 4, "Si to 1 Mo and 3 Si": 4, "Si to 1 Mo and 4 Si": 2, "Si to 2 Si": 2, "Si to 1 Mo and 1 Si": 2, "Si to 4 Si": 1, "Si to 3 Si": 1}, "contacts_of_bonding_length_between_copies": {"Si–Si": 41}, "it_rebuilds_the_face": "It moves atoms of the slab by up to about 1.4 Å."}, "search": "The learned potential PET-MAD began 64 scans, and refined the lowest. DFT tried 4 of its lowest paths, and a lower one may exist. Moves between sites are taken to be faster than the step.", "known_errors": ["Against 15 barriers of small molecules on Ru, Rh, Ir and NiAl, derived from measurements (three are those of functionals that match molecular beams, one of them RPBE), the mean absolute error was 0.41 eV (46% of the mean size) in rev-vdW-DF2, 0.50 (55%) in r²SCAN+rVV10, 0.35 (39%) in optB88-vdW and 0.16 (18%) in RPBE. On average rev-vdW-DF2 put the 7 from the gas 0.56 eV (77%) too low, the 5 splittings on the surface 0.29 eV (31%) too low and the 3 recombinations 0.28 eV (22%) too high. In rev-vdW-DF2, 29 differences between them of over 0.2 eV (0.87 on average) were 58% off, and 86% had the right sign. So rev-vdW-DF2 missed our pass mark (0.2 eV and 25%, with differences under 50% off and 85% right in sign). RPBE met it. Trends between faces are barely tested. No measured case had a halogen, a precursor or a large ligand, or was on Mo or a silicide.", "In all 26 whole reactions that were checked against tabulated enthalpies (of metal halides, carbonyls and RuO₄), all four methods put the way from the gaseous precursor to the film too far uphill, by a mean 1.6 to 1.9 eV a molecule (47% to 57% of the mean size). Their spread doesn't show this error, and how it's shared among the steps is unknown.", "That check is of clean faces. Among spectators only two values were checked, water's binding among O on Ru and CO's barrier to burning among O on Rh (with 0.44 of a layer, against the measured 0.5), and the mean absolute error was 0.18 eV (20% of the mean size) in rev-vdW-DF2, 0.33 (37%) in r²SCAN+rVV10, 0.18 (21%) in optB88-vdW and 0.27 (30%) in RPBE. These are too few for a pass.", "A lower arrangement may exist. A fragment that is no step's reactant has seldom had such a start.", "Of 161 random states and tops on covered faces, a search twice as long from another seed found one lower by over 0.1 eV for 29 (18%), by 1.12 eV at most, and only a higher one for 25. It found one for 1 of the 2 that had none.", "In 14 random cases with no spin in the narrower cells, VASP's r²SCAN+rVV10 gave the saddles' heights over their two ends within 0.008 eV of this program's on average (1.0% of their mean size), and 0.04 eV at worst."], "outcome": "On the lowest proposed path DFT couldn't converge this step's saddle, so the barrier is only an estimate, which may be too high or too low. The top is no stationary point: DFT relaxed it with its reacting coordinates held where PET-MAD's path was highest, and with springs on any other bond within the adsorbate that was about to part. Its distances from the slab were held too, as a first relaxation slid away from that point or was otherwise unsound. ", "in_rev-vdW-DF2": {"apart": {"Mo(C6H6)2*": "no bond to the slab"}, "at_the_top": {"bonds_to_the_slab_Å": "none, and the nearest contact is 2.71 Å", "own_bonds_Å": {"Mo1–C2": 2.26, "Mo1–C4": 2.27, "C2–C4": 1.43, "Mo1–C6": 2.33, "C4–C6": 1.42, "Mo1–C8": 2.34, "C6–C8": 1.41, "Mo1–C10": 2.31, "C8–C10": 1.42, "Mo1–C12": 2.28, "C2–C12": 1.42, "C10–C12": 1.42, "Mo1–C14": 2.37, "Mo1–C16": 2.31, "C14–C16": 1.41, "Mo1–C18": 2.26, "C16–C18": 1.42, "Mo1–C20": 2.25, "C18–C20": 1.43, "Mo1–C22": 2.31, "C20–C22": 1.42, "Mo1–C24": 2.36, "C14–C24": 1.42, "C22–C24": 1.42}, "bader_charge_e": 0.3, "bader_charges_e": {"Mo1": 1.06, "C2": -0.12, "C4": -0.11, "C6": -0.11, "C8": -0.11, "C10": -0.11, "C12": -0.11, "C14": -0.11, "C16": -0.1, "C18": -0.11, "C20": -0.12, "C22": -0.1, "C24": -0.12}, "work_function_eV": {"the_layer_alone": 4.7, "with_it": 3.54}, "wavenumbers_cm-1": "24 36 43 49 57 71 107 133 153 277 314 324 349 376 383 405 407 436 440 587 589 602 604 620 622 762 765 821 833 842 853 860 864 887 890 912 913 964 972 985 989 991 994 998 1011 1110 1116 1121 1124 1127 1131 1305 1308 1379 1393 1413 1414 1419 1422 1455 1462 1494 1503 3056 3060 3066 3072 3074 3079 3081 3088 3089 3091 3093 3100"}}, "notes": ["Mo(C6H6)2* is taken as it lands from the gas, with no full bond from its Mo to the slab. A form with one may be much lower, and may be the one in which it lands on another face.", "The clean face's top is no saddle.", "The two faces' tops are bound in unlike ways, so their difference includes a change of path."], "doubts": ["Some of these results are doubtful; see the notes after them."], "notes_on_the_results": {"doubts": ["The layer itself may not last. In rev-vdW-DF2 a structure of it in which a copy rose out of contact with the slab lay 0.45 eV lower, and was set aside."]}, "run_times": ["a search for a fragment's layers with the learned potential PET-MAD (151 atoms): 5,990 s on 16 vCPUs (AMD EPYC).", "anneals by molecular dynamics, and relaxations with a learned potential, and not DFT, 2 runs (138 to 140 atoms): 32 to 97 s each on one shared H100.", "relaxations with a learned potential, and not DFT, 2 runs (138 to 140 atoms): 2 s each on one shared H100.", "rev-vdW-DF2 relaxation of a slab in our DFT code, 11 runs (138 to 140 atoms): 125 to 1,508 s each on 16 vCPUs (AMD EPYC, Intel Xeon).", "rev-vdW-DF2 single point on a slab in our DFT code, with a search for lower electronic states, 4 runs (138 to 163 atoms): 54 to 312 s each on 16 vCPUs (AMD EPYC, Intel Xeon).", "a search for a fragment's poses with the learned potential PET-MAD (163 atoms): 1,869 s on 16 vCPUs (Intel Xeon).", "a search for a step's saddles with the learned potential PET-MAD (163 atoms): 7,955 s on 16 vCPUs (AMD EPYC).", "rev-vdW-DF2 search for a saddle and its ends in our DFT code, with the learned potential PET-MAD choosing the steps (163 atoms): 24,159 s on 16 vCPUs (Intel Xeon).", "r²SCAN+rVV10 single point on a slab in our DFT code, with a search for lower electronic states, 2 runs (138 to 163 atoms): 135 to 850 s each on 16 vCPUs (AMD EPYC, Intel Xeon).", "optB88-vdW single point on a slab in our DFT code, with a search for lower electronic states, 2 runs (138 to 163 atoms): 101 to 397 s each on 16 vCPUs (AMD EPYC).", "RPBE single point on a slab in our DFT code, with a search for lower electronic states, 2 runs (138 to 163 atoms): 82 to 219 s each on 16 vCPUs (AMD EPYC, Intel Xeon).", "rev-vdW-DF2 relaxation of a held top in our DFT code, with the learned potential PET-MAD choosing the steps (163 atoms): 474 s on 16 vCPUs (AMD EPYC).", "rev-vdW-DF2 force constants of an adsorbate by finite differences in our DFT code, 5 runs (163 atoms): 1,500 to 2,931 s each on 16 vCPUs (AMD EPYC, Intel Xeon)."]}